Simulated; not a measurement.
{"formula": "Y4CO", "space_group": "P2/m", "property": "electric field gradients and quadrupole couplings", "method": {"name": "r²SCAN+rVV10", "program": "dft", "known_error": "In our tests on 74 crystals, none a known magnet or with a U, 83 quadrupole couplings lay typically 10% from the measured ones, but small ones can be far off, and in four salts with nearly degenerate d orbitals Fe's Mössbauer splittings were mostly 1.6 to 3 times too large."}, "notes": ["The gradients are for atoms at rest. Vzz is the tensor's principal value of largest size. A coupling is the size of eQVzz/h, for the isotope's tabulated quadrupole moment Q (Stone, IAEA, INDC(NDS)-0833, 2021). A site's number counts its element's sites in the structure's order.", "The gradients are those of the magnetic state, whose order, uneven filling of the orbitals or slight distortion can give a site a gradient or an asymmetry that the structure's symmetry forbids. Where it makes a site's atoms differ, the largest is given. An NQR line leaves out the hyperfine field of that order, which would split it."], "caution": "Some of these results are doubtful; see the notes after them.", "values": {"sites": {"Y1": {"Vzz_1e21_V_per_m2": -7.55, "asymmetry": 0.01}, "Y2": {"Vzz_1e21_V_per_m2": 6.74, "asymmetry": 0.06}, "C": {"Vzz_1e21_V_per_m2": -0.46, "asymmetry": 0.78}, "O": {"Vzz_1e21_V_per_m2": -0.87, "asymmetry": 0.91, "Vzz_axis": "at 18° to its shortest bond (to Y)", "isotope": "17O", "quadrupole_coupling_size_MHz": 0.539, "highest_NQR_line_MHz": 0.145}}}, "structure": {"cell": {"a": 5.911, "b": 3.563, "c": 6.101, "beta": 90.13}, "sites": [["Y", "2m", 0.2293, 0, 0.6681], ["Y", "2n", 0.2314, 0.5, 0.1675], ["C", "1a", 0, 0, 0], ["O", "1f", 0, 0.5, 0.5]], "relaxed_in": "r²SCAN+rVV10", "starting_structure": "a calculated one from the Alexandria database"}, "ground_state": {"method": "r²SCAN+rVV10", "program": "dft", "energy_above_hull_meV_per_atom": 70, "magnetic_order": "antiferromagnetic"}, "notes_on_the_results": {"notes": ["By Löwdin's projections, O's p orbital along the axis of Vzz holds 1.67 electrons, and the two across it 1.65 each on average. These counts move charge from anions to cations, so they compare only between sites with like neighbours, and to about 0.03 electron. In our tests an imbalance of under 0.2 electron followed the gradient poorly.", "At Y1, Y2 and C, a coarser mesh of k-points may change the gradient by up to a quarter, or by 0.04 × 10²¹ V/m² where it is small.", "Where the asymmetry is near 1, Vzz's sign and axis say little.", "The remaining notes are on the crystal's structure and ground state.", "Only some starts reach its moments, and DFT often gives such a metal moments that the real one lacks, so this one's may not be real."]}, "run_times": {"this_property": ["r²SCAN+rVV10 single point with electric field gradients, 2 runs (6 atoms, spin-polarised): 1.8 min (1,456 k-points) and 2.5 min (3,060 k-points) on 16 vCPUs (AMD EPYC).", "r²SCAN+rVV10 single point (6 atoms, 672 k-points, spin-polarised): 47 s on 16 vCPUs (AMD EPYC).", "Together these used 82 vCPU-minutes."]}}